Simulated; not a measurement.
{"formula": "Ag2Pd3Se6", "space_group": "C2/m", "property": "Bader charges", "method": {"name": "r²SCAN, with Bader's analysis of the density", "program": "our DFT code", "known_error": "In our tests on over 100 crystals, our DFT code's and VASP's mean charges of an element differed by 0.01 e in the median, and by about 0.3 e at most, in perchlorates, where our DFT code's match a calculation with all the electrons."}, "notes": ["A Bader charge is not an oxidation state: in a salt it's usually smaller, and in an alloy it also counts how the atoms share the space.", "Our own script averages the atoms' charges, and gives any maximum of the density on a bond between two like atoms of a non-metal or metalloid to those atoms.", "Electrons between the atoms, as in an electride, count as an atom's unless the density has a maximum there."], "values": {"mean_charges_e": {"Ag": 0.39, "Pd": 0.32, "Se": -0.29}, "mean_basin_volumes_Å3": {"Ag": 19.4, "Pd": 15.9, "Se": 24.3}}, "structure": {"cell": {"a": 6.468, "b": 11.17, "c": 6.772, "beta": 107.85}, "sites": [["Ag", "4g", 0, 0.1681, 0], ["Pd", "2c", 0, 0, 0.5], ["Pd", "4h", 0, 0.3356, 0.5], ["Se", "4i", 0.2601, 0, 0.2919], ["Se", "8j", 0.2257, 0.1721, 0.7171]], "relaxed_in": "r²SCAN", "starting_structure": "a calculated one from the Alexandria database"}, "ground_state": {"method": "r²SCAN", "program": "our DFT code", "energy_above_hull_meV_per_atom": 49, "magnetic_order": "none"}, "run_times": {"this_property": ["Our DFT code, r²SCAN single point with Bader charges (11 atoms, 448 k-points): 12 s on 16 vCPUs (AMD EPYC)."]}}